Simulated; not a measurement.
{"material": "P4mm BaTiO₃(100), distorted by relaxation, on Fm-3m NiSi₂(110)", "what": "A dielectric film's permittivity, and the inverse capacitance of its ideal interface, calculated in r²SCAN+rVV10", "check_against_measurements": "The interface capacitance from this method failed its check against measurements, so it is only an ideal, abrupt interface's and shouldn't be taken for a real device's. On six measured capacitors it did worse than guessing, being about 60 m²/F too low for two of amorphous Al₂O₃, for which sapphire stood in, and from 7 too low to 9 too high for the others. The permittivities were far better than guessing, but also missed the bars that were set beforehand: the static one through a few crystals with soft modes, and the electronic one narrowly.", "cell": {"method": "Both lattices are from r²SCAN+rVV10 in VASP, and the electrode is strained to fit the film. This is the pair's smallest fit, whose faces needn't be those that would grow. The learned potential PET-MAD, with D3's dispersion, relaxed 32 placings and chose the endings and how the two lie. r²SCAN+rVV10 in our DFT code then relaxed the stack to 0.01 eV/Å, within any symmetry that it nearly had, and with the electrode's last 3 Å held where that potential left it. The DFT runs have no spin. It wasn't searched for unstable modes, and nothing tests whether the two would react.", "film": {"bulk_lattice_lengths_A": [3.976, 3.976, 4.038], "atoms": 120, "thickness_between_outer_atoms_A": 22.4, "plane_at_the_interface_before_relaxing": "4 Ti and 8 O"}, "electrode": {"bulk_lattice_lengths_A": [5.375, 5.375, 5.375], "atoms": 45, "thickness_between_outer_atoms_A": 7.7, "plane_at_the_interface_before_relaxing": "3 Ni and 6 Si", "strain_in_the_plane": "+4.6% and +0.2%"}, "shortest_distance_across": "1.67 Å, from the electrode's Si to the film's O"}, "warnings": ["Some of these results are doubtful; see the notes after them."], "with_frozen_ions": {"method": "r²SCAN+rVV10, with electrons and then holes drawn in by a charged sheet over the film. The ions are frozen.", "program": "our DFT code", "no_value": "The gate changed the filling of the film's own levels by more than our limit, which is 2% of the added carriers, with both electrons and holes. That says nothing of a real stack's leakage, since this functional's gaps are too narrow and the levels may belong to the film's cut faces."}, "bulk_crystal": {"method": "The dielectric response of the film's bulk crystal in r²SCAN+rVV10, along the film's normal, at 0 K and in a fixed cell", "program": "our DFT code", "known_error": "Against measurements, the electronic value was 5% too high on average (41 crystals). The static one was a median of 5% off (43), but up to 60% too high where a mode is soft, and over three times too high in rutile.", "why_null": "The crystal has an unstable mode at 0 K, and so no static permittivity.", "pressure_at_this_lattice_GPa": 0.0, "static_permittivity": null, "electronic_permittivity": 5.81}, "structure": {"about": "As relaxed above. The first 120 atoms are the film's.", "cell_in_the_plane_A": [[3.976, 0.0], [0.0, 16.152]], "symbols": "Ba O Ti O O Ba O Ti O O Ba O Ti O O Ba O Ti O O Ba O Ti O O Ba O Ti O O Ba O Ti O O Ba O Ti O O Ba O Ti O O Ba O Ti O O Ba O Ti O O Ba O Ti O O Ba O Ti O O Ba O Ti O O Ba O Ti O O Ba O Ti O O Ba O Ti O O Ba O Ti O O Ba O Ti O O Ba O Ti O O Ba O Ti O O Ba O Ti O O Ba O Ti O O Ba O Ti O O Ni Si Si Ni Si Si Ni Si Si Ni Si Si Ni Si Si Ni Si Si Ni Si Si Ni Si Si Ni Si Si Ni Si Si Ni Si Si Ni Si Si Ni Si Si Ni Si Si Ni Si Si", "positions_A": "-0.03 0.04 37.72; 1.96 2.04 37.76; 1.96 2.07 35.90; 1.96 4.05 35.85; 3.95 2.05 35.84; -0.02 0.05 33.83; 1.95 2.02 33.79; 2.00 2.13 31.88; 1.95 3.98 31.82; -0.05 2.01 31.82; -0.03 0.05 29.85; 1.96 2.00 29.80; 1.91 2.12 27.90; 1.97 3.97 27.83; 0.00 2.00 27.82; -0.05 0.04 25.87; 1.97 1.99 25.81; 1.91 2.10 23.93; 1.97 3.95 23.85; 0.01 1.98 23.83; -0.04 0.02 21.87; 1.98 1.97 21.80; 1.92 2.11 19.94; 1.98 3.95 19.87; 0.01 1.97 19.82; 3.91 16.16 17.94; 2.00 2.11 17.76; 1.86 1.89 15.91; 2.06 4.09 15.33; 0.05 2.10 15.76; -0.03 4.08 37.72; 1.96 6.07 37.75; 1.96 6.10 35.88; 1.96 8.09 35.84; 3.95 6.08 35.83; -0.02 4.09 33.82; 1.95 6.06 33.79; 2.00 6.17 31.86; 1.95 8.03 31.82; -0.05 6.05 31.82; -0.03 4.10 29.84; 1.96 6.05 29.81; 1.91 6.17 27.86; 1.97 8.02 27.83; 0.00 6.04 27.83; -0.04 4.09 25.86; 1.98 6.03 25.83; 1.91 6.16 23.88; 1.97 8.01 23.85; 0.01 6.03 23.85; -0.04 4.07 21.89; 1.99 6.02 21.87; 1.90 6.12 19.90; 1.97 7.99 19.86; 0.02 6.00 19.89; 3.94 4.05 17.82; 2.02 5.92 17.91; 1.83 6.19 15.96; 1.96 8.05 16.12; 0.06 6.04 15.98; -0.03 8.10 37.72; 1.96 10.11 37.76; 1.96 10.13 35.89; 1.96 12.13 35.85; 3.95 10.12 35.84; -0.02 8.12 33.82; 1.95 10.10 33.78; 2.00 10.21 31.87; 1.95 12.07 31.82; -0.05 10.09 31.82; -0.03 8.13 29.84; 1.96 10.09 29.80; 1.91 10.20 27.87; 1.97 12.06 27.83; 0.00 10.08 27.82; -0.04 8.12 25.85; 1.98 10.08 25.82; 1.90 10.20 23.88; 1.97 12.06 23.84; 0.01 10.08 23.84; -0.04 8.11 21.86; 1.99 10.08 21.84; 1.90 10.21 19.89; 1.98 12.07 19.86; 0.03 10.09 19.87; 3.91 8.08 17.94; 2.02 10.17 17.89; 1.83 9.94 15.94; 2.06 11.98 15.32; 0.06 10.06 15.97; -0.03 12.14 37.72; 1.96 14.15 37.77; 1.96 14.17 35.91; 1.96 16.16 35.85; 3.95 14.16 35.84; -0.02 12.15 33.82; 1.95 14.14 33.79; 2.00 14.24 31.89; 1.95 16.10 31.82; -0.06 14.12 31.82; -0.03 12.16 29.85; 1.96 14.12 29.80; 1.91 14.23 27.91; 1.97 16.09 27.83; 0.00 14.11 27.82; -0.05 12.14 25.86; 1.97 14.11 25.80; 1.91 14.22 23.92; 1.97 16.08 23.83; 0.01 14.11 23.82; -0.05 12.14 21.87; 1.98 14.11 21.79; 1.90 14.18 19.93; 1.97 16.06 19.80; 0.01 14.09 19.80; 3.93 12.11 17.78; 2.00 14.00 17.75; 1.85 14.30 15.91; 1.93 16.15 16.11; 0.05 14.04 15.76; 0.19 2.66 6.12; 2.18 1.27 6.00; 2.18 14.81 6.00; 2.17 16.11 8.00; 0.19 14.81 7.88; 0.18 1.27 7.87; 0.18 2.68 9.77; 2.17 1.42 9.70; 2.17 14.66 9.71; 2.15 16.12 11.42; 0.17 14.83 11.58; 0.16 1.26 11.59; 0.15 2.41 13.55; 2.15 1.19 13.34; 2.16 14.88 13.32; 0.19 13.42 6.12; 2.18 12.04 6.00; 2.18 9.42 6.00; 2.17 10.73 8.00; 0.19 9.43 7.88; 0.18 12.03 7.87; 0.18 13.40 9.77; 2.17 12.11 9.82; 2.17 9.39 9.86; 2.18 10.88 11.76; 0.20 9.57 11.67; 0.19 12.15 11.80; 0.16 13.66 13.53; 2.16 12.26 13.68; 2.19 9.27 13.42; 0.19 8.04 6.12; 2.18 6.66 6.00; 2.18 4.04 6.00; 2.17 5.35 8.00; 0.19 4.04 7.88; 0.18 6.65 7.87; 0.18 8.04 9.84; 2.17 6.68 9.86; 2.17 3.97 9.82; 2.18 5.19 11.76; 0.19 3.91 11.81; 0.20 6.51 11.67; 0.20 8.04 13.24; 2.19 6.80 13.42; 2.15 3.83 13.68"}, "notes_on_the_results": {"warnings": ["In the film's middle, bonds have changed by 0.05 Å rms and the spacing by +0.3%. So it is no longer quite the named crystal."]}, "run_times": ["structure search with the learned potential PET-MAD and D3 (165 atoms): 515 s on 16 vCPUs (AMD EPYC).", "r²SCAN+rVV10 relaxation of the stack in our DFT code (165 atoms): 859 s on 32 vCPUs (AMD EPYC).", "r²SCAN+rVV10 gating of the stack in our DFT code, with no result: 1,315 s on 32 vCPUs (AMD EPYC).", "r²SCAN+rVV10 gating of the stack with frozen ions in our DFT code (165 atoms): 1,135 s on 32 vCPUs (AMD EPYC).", "r²SCAN+rVV10 dielectric response of the bulk crystal in our DFT code (5 atoms): 34 s on 16 vCPUs (AMD EPYC)."]}